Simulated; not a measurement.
{"formula": "LiBeP", "space_group": "P4/nmm", "property": "point defect", "of": {"defect": "Be vacancy"}, "method": {"name": "HSE06 supercell at one k-point, with the atoms held where r²SCAN left them after a search in PBEsol, and corrected for its size", "program": "VASP 6.6.1, with our DFT code for the band gap and the permittivities, and pydefect 0.10.1 for the correction"}, "notes": ["Charges from +2 to −2 were calculated, in a supercell of 60 atoms whose images lie 10.1 Å apart. There, at one mean-value k-point, away from Γ, VASP relaxed 19 defect structures with PBEsol, and then, with r²SCAN, the best at each charge that the defect held. A relaxation stops, often at its first step in the second functional, once it is predicted to gain under 4 meV more in the first or 8 meV in the second, and that gain is counted. One that runs out of steps may have up to 50 meV left. The size correction (after Kumagai and Oba) uses a static permittivity of 10.9 to 16.4 by axis.", "At a charge of 0 or above, the vacancy's holes can bond the anions around it in many ways. So further starting structures brought those anions together, or moved one towards the empty site. The most promising new structures, if any, were also relaxed in r²SCAN, and count where it finds them clearly lower. A still lower one isn't ruled out.", "The remaining notes are on the crystal's structure and ground state.", "The gap in r²SCAN is typically 20 to 30% too narrow, by our tests."], "structure": {"origin_choice": 2, "cell": {"a": 3.608, "c": 6.003}, "sites": [["Li", "2c", 0.25, 0.25, 0.3535], ["Be", "2a", 0.75, 0.25, 0], ["P", "2c", 0.25, 0.25, 0.783]], "relaxed_in": "r²SCAN", "starting_structure": "a measured one from the Crystallography Open Database"}, "values": {"host_band_gap_eV": 1.77, "stable_charges": [0, -2], "transition_levels": [{"charges": "0/-2", "above_valence_band_eV": 0.22, "below_conduction_band_eV": 1.55}]}, "ground_state": {"method": "r²SCAN", "program": "our DFT code", "energy_above_hull_meV_per_atom": 0, "magnetic_order": "none"}, "notes_on_the_results": {"notes": ["VASP then ran HSE06 on three of the defect's structures and on the perfect cell, with the atoms held. Those are the states that were stable in r²SCAN or might become so, and the hybrid hasn't tested any other charge. The valence-band top is the perfect cell's highest level, moved by r²SCAN's step from its k-point to the true top, and the gap of 1.8 eV is HSE06's by our DFT code.", "As the Fermi level rises through the gap, the defect's charge goes from 0 to −2. (0/−2) lies 0.22 eV above the valence-band top and 1.55 eV below the conduction-band bottom. It takes more than one electron at once (negative U), and there the charge −1 lies 0.12 eV higher by a hydrogen-like estimate. No positive state was found to be stable in the gap (though the crossing (+2/0) lies only 0.18 eV inside the valence band).", "Counting from the valence-band top, the study from r²SCAN's energies, in the same gap, has (0/−2) at 0.26 eV.", "At a charge of −2, its 4 nearest P (at first 2.23 Å away) move about 0.05 Å outwards, and its 4 nearest Be (at first 2.55 Å away) move about 0.05 Å inwards. At a charge of 0, its 4 nearest P (at first 2.23 Å away) move by up to 0.2 Å outwards and 0.5 Å inwards, and its 4 nearest Be (at first 2.55 Å away) move about 0.1 Å inwards, and two P have formed a bond of 2.39 Å."], "on_the_method": {"known_error": "This sort of defect wasn't checked systematically, but donors' levels deeper than 0.1 eV were 0.3 eV from measured ones on average, and anion vacancies' 0.5 eV."}}, "run_times": {"this_property": ["Our DFT code, r²SCAN single point (6 atoms, 128 k-points): 7 s on 4 vCPUs (Intel Xeon Platinum 8259CL).", "Our DFT code, HSE06 single point with band energies (6 atoms, 128 k-points, bands at 3 k-points): 17 s on 16 vCPUs (AMD EPYC).", "Our DFT code, r²SCAN single point with band energies (6 atoms, 216 k-points, bands at 4 k-points): 5 s on 4 vCPUs (AMD EPYC).", "Our DFT code, r²SCAN DFPT Γ-point phonons, permittivity and Born charges with their ground state (6 atoms, 192 k-points, 600-point k-mesh for the density and further k-points of its own for the field's response): 35 s on 4 vCPUs (AMD EPYC).", "pydefect, finite-size charge corrections, 17 runs: 2 to 3 s each on 4 vCPUs (AMD EPYC), summing to 36 s.", "Its runs, timed or not, include those on the perfect crystal, and the semilocal search for the defect's structures."]}}